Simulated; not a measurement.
{"formula": "RbF", "space_group": "Fm-3m", "property": "the optical frequencies, with the atoms that move in each", "method": {"name": "lattice dynamics at Γ, starting from the crystal as relaxed in PBE0", "program": "our DFT code", "run_in": "PBE0", "as_run": ["Our DFT code calculated the vibrations at Γ by perturbation theory in PBE0, for the relaxed crystal."], "in_general": "The harmonic frequencies at the zone centre of the primitive cell are calculated in the ground state's own method and magnetic order, for a metal or an insulator. They leave out the longitudinal shift, anharmonicity and the rest of the zone, so they can't show that a crystal is stable. Against 15 or more crystals' measurements, r²SCAN's and HSE06's highest frequency was typically 2 or 3% off, more if soft. Our DFT code gives the force constants, or VASP the forces on displaced atoms, from which our own scripts take them. The scripts impose the crystal's symmetry and the acoustic sum rule, and find the modes."}, "notes": ["Our DFT code calculated the vibrations at Γ by perturbation theory in PBE0, for the relaxed crystal."], "values": {"lowest_optical_vibration_at_Γ_in_cm⁻¹": 140, "highest_vibration_at_Γ_without_the_longitudinal_shift_in_cm⁻¹": 140}, "structure": {"cell": {"a": 5.686}, "sites": [["Rb", "4a", 0, 0, 0], ["F", "4b", 0.5, 0.5, 0.5]], "relaxed_in": "PBE0", "starting_structure": "a measured one from the Crystallography Open Database"}, "notes_on_the_results": {"notes": ["Optical vibrations at Γ in cm⁻¹: 140 (×3). Its kinetic energy is 82% F and 18% Rb. In a polar crystal these are the transverse frequencies.", "Each element's frequency in cm⁻¹, if one of its atoms moved in every primitive cell, all in step, with the other atoms held, as a root mean square over sites and directions: Rb 60 and F 127. The root mean square of all the frequencies at Γ, with the three acoustic ones as zero, is 99 cm⁻¹."]}, "run_times": {"this_calculation": ["Our DFT code, PBE0 DFPT Γ-point phonons with their ground state (2 atoms, 6×6×6 k-mesh): 10 s on 16 vCPUs (Intel Xeon)."]}}